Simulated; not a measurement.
{"formula": "LaNi2Si2", "space_group": "I4/mmm", "property": "electric field gradients and quadrupole couplings", "method": {"name": "r²SCAN", "program": "our DFT code", "known_error": "In our tests on 74 crystals, 83 quadrupole couplings of various elements lay typically 10% from the measured ones, and within 25% four times in five, though small ones can be far off."}, "notes": ["The gradients are for atoms at rest. Vzz is the tensor's principal value of largest size. A coupling is the size of eQVzz/h, for the isotope's tabulated quadrupole moment Q (Stone, IAEA, INDC(NDS)-0833, 2021).", "The gradient at Ni is less sure than the known error says. In our repeats of gradients over 0.3 × 10²¹ V/m² that passed our other checks, our DFT code's and VASP's sizes differed by over a quarter at 17 of 48 sites of Ni and 12 of 44 of Ir, against 4% of all others."], "caution": "Some of these results are doubtful; see the notes after them.", "values": {"sites": {"La": {"Vzz_1e21_V_per_m2": -1.56, "asymmetry": 0.0, "Vzz_axis": "along c (towards a neighbouring Si)", "isotope": "139La", "quadrupole_coupling_size_MHz": 7.76, "highest_NQR_line_MHz": 1.66}, "Ni": {"Vzz_1e21_V_per_m2": 0.33, "asymmetry": 0.0, "isotope": "61Ni", "quadrupole_coupling_size_MHz": 1.28, "highest_NQR_line_MHz": 0.641}, "Si": {"Vzz_1e21_V_per_m2": 3.29, "asymmetry": 0.0}}}, "structure": {"cell": {"a": 4.102, "c": 9.677}, "sites": [["La", "2a", 0, 0, 0], ["Ni", "4d", 0, 0.5, 0.25], ["Si", "4e", 0, 0, 0.3645]], "relaxed_in": "r²SCAN", "starting_structure": "a calculated one from the Materials Project"}, "ground_state": {"method": "r²SCAN", "program": "our DFT code", "energy_above_hull_meV_per_atom": 0, "magnetic_order": "none"}, "notes_on_the_results": {"notes": ["At Ni and Si, a coarser mesh of k-points may change the gradient by up to a quarter, or by 0.04 × 10²¹ V/m² where it is small."]}, "run_times": {"this_property": ["Our DFT code, r²SCAN single point with electric field gradients, 2 runs (5 atoms): 17 s (2,304 k-points) and 30 s (4,800 k-points) on 4 vCPUs (Intel Xeon)."]}}